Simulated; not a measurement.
{"formula": "Sc4Ir2ZnGa", "space_group": "R-3m", "property": "plasma frequency and Fermi velocity", "method": {"name": "r²SCAN", "program": "The DFT code and BoltzTraP2 26.3.1", "known_error": "In our tests on 28 metals, its plasma frequencies missed the measured ones by 13% in the median and were mostly too high, most of all in the magnets Fe and FeSn, at 1.7 and 2.6 times the measured."}, "notes": ["BoltzTraP2 interpolated the bands from 144 irreducible k-points. The sums over the Fermi surface are at 300 K, without spin–orbit coupling. The plasma frequency is Drude's, unscreened. All electrons are taken to have one mean free path λ, which isn't calculated. Correlations that make electrons heavier are left out."], "values": {"plasma_frequency_eV": 3.89, "rms_fermi_velocity_1e5_m_per_s": 5.0, "resistivity_times_mean_free_path_1e-16_ohm_m2": 17.4, "lowest_plasma_frequency_eV": 3.85, "highest_plasma_frequency_eV": 3.91, "resistivity_times_mean_free_path_along_best_axis_1e-16_ohm_m2": 17.3, "resistivity_times_mean_free_path_along_worst_axis_1e-16_ohm_m2": 17.4}, "structure": {"cell": {"a": 4.617, "c": 22.648}, "sites": [["Sc", "6c", 0, 0, 0.1241], ["Sc", "6c", 0, 0, 0.3742], ["Ir", "6c", 0, 0, 0.2502], ["Zn", "3a", 0, 0, 0], ["Ga", "3b", 0, 0, 0.5]], "relaxed_in": "r²SCAN", "starting_structure": "a calculated one from the Alexandria database"}, "ground_state": {"method": "r²SCAN", "program": "dft", "energy_above_hull_meV_per_atom": 27, "magnetic_order": "none"}, "notes_on_the_results": {"notes": ["The plasma frequency is 3.91 eV in the ab plane and 3.85 along c, with a root mean square of 3.89. On their own k-mesh, these sums have 0.40 states per eV and atom at the Fermi level.", "The resistivity times λ is 17.4 × 10⁻¹⁶ Ω m² in the ab plane and 17.3 along c, with a harmonic mean of 17.4."]}, "run_times": {"this_property": ["r²SCAN single point with band energies, 2 runs (8 atoms, 392 k-points): 15 s (bands at 58 k-points) and 20 s (bands at 144 k-points) on 4 vCPUs (AMD EPYC).", "r²SCAN single point with band energies (8 atoms, 392 k-points, bands at 320 k-points): 12 s on 16 vCPUs (AMD EPYC).", "BoltzTraP2, band interpolation and Boltzmann transport, 2 runs (8 atoms, 5 bands): 5 s (58 irreducible k-points) and 5 s (144 irreducible k-points) on 4 vCPUs (AMD EPYC).", "Together these used 6.2 vCPU-minutes."]}}